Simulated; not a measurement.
{"formula": "Pb3VBr8", "space_group": "R-3m", "property": "altermagnetism and spin splitting", "method": {"name": "r²SCAN+U+rVV10 (U = 1 eV on V)", "program": "dft", "known_error": "Its classing of a given order agreed with a second analysis for all 137 antiferromagnets in our tests, so it is as sure as the calculated order and structure."}, "notes": ["These values belong to the calculated collinear order, which may well not be the real one, and another order would have others.", "The values leave out spin–orbit coupling.", "The remaining notes are on the crystal's structure and ground state.", "In our tests on five chlorides and bromides, the gap in r²SCAN with a U was up to 1.5 eV too narrow.", "With spin–orbit coupling a gap in r²SCAN+U+rVV10 is usually too narrow, so it needn't be nearer the real one than the gap without.", "r²SCAN+U+rVV10 can choose the wrong magnetic order, or give one to a crystal that really has none."], "caution": "The crystal's structure or ground state is in some doubt; see the notes after the results.", "structure": {"cell": {"a": 8.537, "c": 18.977}, "sites": [["Pb", "9d", 0.5, 0, 0.5], ["V", "3b", 0, 0, 0.5], ["Br", "6c", 0, 0, 0.2569], ["Br", "18h", 0.1487, 0.8513, 0.5826]], "relaxed_in": "r²SCAN+U+rVV10 (U = 1 eV on V)", "starting_structure": "a calculated one from the Alexandria database"}, "values": {"is_altermagnet": false, "largest_spin_moment_within_a_sphere_μB": 2.62}, "ground_state": {"method": "r²SCAN+U+rVV10", "program": "dft", "energy_above_hull_meV_per_atom": 54, "magnetic_order": "antiferromagnetic", "kind_of_order_is_decided_in_this_method": false}, "notes_on_the_results": {"notes": ["In the calculated order, spins are opposed in 2/3 of the V–V pairs at 8.02 Å and in 2/3 at 8.54 Å. The real crystal's pattern can be another.", "It isn't an altermagnet, since a translation takes one spin's atoms to the other's, which makes the two spins' bands the same at every k-point. None of the orders that were searched is one.", "The remaining notes are on the crystal's structure and ground state.", "The magnetic order is undecided, since the lowest states are too close to rank with confidence. The spins lie 8.0 Å or more apart and hardly couple, so they would be paramagnetic at all but the lowest temperatures.", "The gap depends on the order: in r²SCAN+U+rVV10 and on the same k-points, another state, with a net moment of 3.0 μB per formula unit, has a gap that is 0.06 eV narrower."]}}